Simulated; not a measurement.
{"formula": "Ti5Nb2Au", "space_group": "I4/mmm", "property": "magnetic ground state among collinear orders", "method": {"name": "r²SCAN", "program": "dft", "known_error": "On metals with no moment on V to Ni or in an f shell in our tests, it told rightly whether a magnet has a net moment or is an antiferromagnet in 4 of 7, gave moments to 7 of 18 that have no magnetic order, and made weak magnets' moments several times too large. Its competing phases and elements may have used any of our builds. Put on one zero, their energies agreed within 0.13 meV per atom in nine of ten, but about one magnetic run in fifty ended in another state."}, "notes": ["The moments are spins alone, and a site's is that within a sphere whose radius is about 0.4 of its atom's shortest bond.", "A label such as Ti1 counts that element's sites, in the structure's order.", "The values with spin–orbit coupling rest on a further run, with no atom moved and the spins started along c. All the others leave it out.", "r²SCAN can give a metal moments that are too large, or that the real one lacks, and can choose the wrong order."], "caution": "Some of these results are doubtful; see the notes after them.", "values": {"magnetic_order": "antiferromagnetic", "kind_of_order_is_decided_in_this_method": true, "net_moment_μB_per_formula_unit": 0.0, "site_moments_μB": {"Ti1": [1.0, -1.0], "Ti2": [0.26, -0.26, 0.0], "Nb": [0.33, -0.33]}, "with_spin_orbit": {"sizes_of_spin_moments_μB": {"Ti": {"from": 0.0, "to": 1.0}, "Nb": 0.33}}, "without_it_on_the_same_k_points": {"sizes_of_spin_moments_μB": {"Ti": {"from": 0.0, "to": 1.0}, "Nb": 0.33}}, "list_of_orders": [{"order": "the ground state's order (spins opposed in half of the Ti1–Ti1 pairs at 5.61 Å, all at 6.43 Å and none at 6.50 Å)", "energy_meV_per_magnetic_atom": -21}, {"order": "parallel spins", "energy_meV_per_magnetic_atom": 0}, {"order": "spins opposed in half of the Ti1–Ti1 pairs at 5.61 Å, all at 6.43 Å and half at 6.50 Å", "energy_meV_per_magnetic_atom": 16.7}, {"order": "spins opposed in all of the Ti1–Ti1 pairs at 5.61 Å, none at 6.43 Å and none at 6.50 Å", "energy_meV_per_magnetic_atom": 38}]}, "structure": {"cell": {"a": 6.499, "c": 6.447}, "sites": [["Ti", "2a", 0, 0, 0], ["Ti", "8f", 0.25, 0.25, 0.25], ["Nb", "4c", 0, 0.5, 0], ["Au", "2b", 0, 0, 0.5]], "relaxed_in": "r²SCAN", "starting_structure": "a calculated one from the Alexandria database"}, "ground_state": {"method": "r²SCAN", "program": "dft", "energy_above_hull_meV_per_atom": 93}, "notes_on_the_results": {"notes": ["By their coarse meshes of k-points, the list's energies can be several meV off.", "Spins are opposed in half of the Ti1–Ti1 pairs at 5.61 Å and in all at 6.45 Å. The spins form (001) layers 3.2 Å apart, two up and two down.", "This is the lowest state found from seven collinear starts. The list's distances and energies, per magnetic atom, are from rougher runs with fewer k-points, on the structure relaxed from parallel spins. With the two compared states relaxed and with the full k-points, this state lies 22 meV per magnetic atom below parallel spins. The list leaves out further states, from +47 up. The atoms that count as magnetic here are 1/5 of the Ti.", "In its magnetic order, a distortion shifts atoms by up to 0.03 Å, which is averaged out in the structure that is given."]}}